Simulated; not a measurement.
{"material": "amorphous SiO₂/largely crystalline HfO₂ with an oxide layer of 75% Lu and 25% Ga", "family": "dipole layers between amorphous silica and largely crystalline hafnia", "design": {"dopant": "Ga", "codopant": "Lu", "share": 75}, "added_cations_1e14_per_cm2": {"Ga": 1.81, "Lu": 5.44}, "method": "Learned potentials made this structure. NEP89 quenched the two films, and PET-MAD relaxed them, and then, with every mass set to 25 u, melted the middle of the stack at 5000 K, held it at 3200 K for 4.5 ps, cooled it to 1400 K in 9 ps and then to 100 K, and relaxed it. r²SCAN at 500 eV (PAW, Γ point, dipole correction) then relaxed it for up to 12 steps, towards 0.12 eV/Å. Atoms tagged 0 stayed where the potentials put them, and those tagged 2 moved as one body. The undoped stacks' and crystalline oxides' values were calculated beforehand in the DFT code, with the same PAW files. A threshold shift is the vacuum step of a blank, which is the same stack with a layer of HfO₂, less this stack's.", "check_against_measurements": "This method missed its check: for six elements, differences between mean shifts were 0.32 V off, where 0.25 was allowed and predicting no change gives 0.44. That supports a large change's direction, and not its size. The other quantities are unchecked. No measured shift was compared for Ga. No measured shift was compared for Lu.", "limits": "There is no silicon channel, gate metal or fixed charge, and the layer was put at the interface by hand. The potentials have no explicit long-range electrostatics. PET-MAD's energies favour large dipoles more than r²SCAN's do, so it probably exaggerates differences between layers. The slab's free faces can set its gap. The melt's height is fixed by an assumed volume for each oxide, which the added thickness mostly repeats.", "note": "This is one small glass. Its step scatters from glass to glass by 0.6 to 1.2 V, depending on the layer, so only the mean of many is a prediction. A state's shares are as the DFT code divides it among the atoms, and another division would give other shares.", "zero_of_the_shifts": "The blank only adds HfO₂ to HfO₂, which should shift nothing, yet its vacuum step lies 0.26 ± 0.05 V from that of the stack with no layer, for an unknown cause. So the zero of these shifts is unsure by about that much, and those from the blank were mostly more negative than the measured ones. This layer's mean shift is negative from the blank and positive from the stack with no layer, so the calculation doesn't show which way it moves a threshold.", "threshold_shift_of_all_cells_V": {"mean": -0.138, "standard_error": 0.07, "cells": 128, "mean_from_the_stack_with_no_layer": 0.127}, "r2SCAN": {"vacuum_step_hafnia_less_silica_eV": -2.025, "slab_gap_eV": 3.302, "highest_filled_state_shares": {"O": 0.92, "Si": 0.03, "Hf": 0.01, "Lu": 0.04, "Ga": 0.01}, "lowest_empty_state_shares": {"O": 0.39, "Si": 0.0, "Hf": 0.59, "Lu": 0.02, "Ga": 0.0}, "threshold_shift_V": 0.398, "largest_force_left_eV_per_angstrom": 0.089, "dopants": {"Ga": {"effective_coordination_number": 3.95, "oxygen_bond_angstrom": 1.847, "share_of_its_oxygens_on_Si": 0.5, "share_of_its_oxygens_on_Hf": 0.5}, "Lu": {"effective_coordination_number": 5.1, "oxygen_bond_angstrom": 2.185, "share_of_its_oxygens_on_Si": 0.58, "share_of_its_oxygens_on_Hf": 0.5}}, "Si_O_Si_bridges": 39, "oxygens_on_one_Si": 18, "O_O_bonds": 0}, "structure_from_the_learned_potentials": {"cell_angstrom": [10.5, 10.5, 29.0], "elements": "O O O Si O Si Si Si O O O O O O Si O Si Si O O O O O O Si O Si O O Si Si Si O Si O O O Si Si O O O O O O O O Si O O O Si O Si O O O O O O Si O Si O Si O Si O Si O Si O O O O O O O Hf O O O O O O Hf Hf Hf O Hf O Hf O O Hf O O O O O O O O O O Hf O O Hf O O O O Hf O Hf Hf O O O O Hf O Hf O O Hf O O O Hf Hf O O Hf Hf Hf Hf O Hf Hf O O Hf Lu O Lu O O Lu Lu O Lu O O O O O Ga O O O Ga Lu", "tags": "10100011111111100111100011000101010111110011101110101110000000100111000011211211212212221111122212121121122211221111222221211221111121222221222111111111111111111111", "positions_angstrom": [[6.03, 7.56, 11.433], [4.009, 0.845, 5.79], [9.785, 4.302, 12.558], [4.506, 9.771, 5.905], [3.148, 3.468, 6.257], [2.521, 4.906, 6.854], [3.246, 4.806, 9.777], [9.139, 2.961, 9.312], [9.511, 5.566, 15.217], [1.302, 8.023, 9.745], [9.454, 1.696, 12.711], [4.211, 1.716, 13.406], [2.047, 5.625, 10.496], [6.985, 3.397, 14.632], [7.404, 9.817, 16.128], [4.399, 2.02, 8.15], [7.486, 9.611, 6.096], [4.09, 2.124, 9.767], [5.404, 2.796, 10.293], [3.681, 0.882, 10.757], [8.919, 7.012, 12.582], [7.993, 0.663, 5.955], [10.472, 0.589, 6.34], [8.596, 8.468, 5.682], [6.207, 9.205, 11.446], [6.59, 4.381, 12.033], [9.773, 7.464, 6.238], [3.448, 8.718, 5.194], [9.188, 4.302, 8.367], [6.113, 4.307, 15.634], [3.411, 1.947, 6.853], [6.664, 2.986, 11.25], [0.634, 7.739, 5.348], [10.382, 2.832, 12.048], [2.069, 1.305, 7.511], [9.891, 3.972, 17.291], [3.652, 7.771, 10.613], [9.05, 8.536, 11.976], [2.145, 7.222, 10.813], [7.87, 3.104, 10.215], [2.666, 6.396, 6.146], [0.243, 10.16, 8.735], [9.361, 8.5, 10.359], [2.933, 3.251, 9.973], [1.641, 7.346, 12.331], [9.349, 5.873, 6.165], [5.961, 9.731, 9.917], [3.872, 0.478, 12.337], [2.622, 10.3, 13.086], [8.902, 1.745, 8.233], [8.21, 0.045, 14.882], [9.834, 4.478, 6.879], [4.654, 5.412, 10.356], [5.662, 7.251, 15.608], [10.364, 2.79, 10.386], [1.863, 9.152, 7.034], [10.144, 7.732, 7.815], [6.03, 9.548, 5.323], [9.42, 3.087, 6.074], [0.948, 4.583, 7.028], [9.185, 1.55, 6.633], [3.348, 5.159, 8.211], [5.038, 6.967, 10.289], [7.209, 9.273, 7.659], [2.166, 7.961, 5.92], [5.166, 9.948, 12.456], [10.44, 8.614, 9.157], [6.782, 1.692, 12.174], [1.078, 0.036, 7.395], [4.611, 9.432, 7.503], [5.838, 8.989, 8.457], [5.655, 7.423, 8.846], [8.305, 1.473, 19.128], [5.678, 7.41, 19.984], [1.692, 4.376, 23.754], [0.634, 0.938, 20.249], [0.436, 7.891, 20.13], [4.131, 0.867, 23.804], [1.833, 9.671, 19.685], [5.825, 4.621, 20.008], [1.727, 2.629, 21.797], [1.297, 8.926, 15.587], [1.691, 0.876, 23.75], [6.944, 7.87, 23.755], [8.28, 4.182, 19.583], [5.569, 4.37, 22.281], [0.32, 4.373, 22.278], [8.237, 6.119, 23.378], [3.067, 4.298, 19.703], [6.725, 2.746, 19.658], [8.249, 8.181, 19.878], [9.69, 8.03, 18.461], [4.434, 7.834, 14.819], [4.134, 4.369, 23.805], [5.568, 0.868, 22.282], [9.381, 0.872, 23.806], [5.176, 2.582, 18.385], [1.729, 9.621, 21.796], [0.591, 0.98, 14.986], [9.384, 4.371, 23.804], [6.336, 5.859, 14.953], [1.628, 6.362, 14.854], [9.7, 2.624, 21.988], [8.259, 9.593, 17.541], [0.415, 9.694, 18.219], [8.235, 9.619, 23.38], [9.705, 9.624, 21.991], [4.452, 2.619, 21.991], [9.873, 2.919, 18.957], [3.217, 0.744, 19.622], [6.979, 6.121, 21.795], [9.703, 6.121, 21.985], [0.494, 4.227, 20.105], [4.452, 8.062, 18.506], [5.733, 9.583, 18.468], [2.269, 2.054, 14.328], [8.234, 2.621, 23.381], [4.453, 9.618, 21.988], [6.98, 9.615, 21.797], [6.943, 4.373, 23.751], [1.693, 7.87, 23.748], [7.36, 10.031, 19.533], [1.73, 6.118, 21.792], [7.277, 6.115, 19.741], [1.178, 2.295, 18.169], [4.454, 6.119, 21.988], [0.318, 0.874, 22.281], [6.029, 0.896, 20.246], [6.129, 0.352, 16.171], [2.608, 5.602, 17.646], [1.414, 10.488, 16.585], [2.249, 2.448, 19.821], [9.385, 7.869, 23.801], [2.907, 7.691, 19.714], [0.32, 7.87, 22.276], [5.572, 7.868, 22.281], [2.984, 6.118, 23.377], [2.983, 2.62, 23.379], [4.133, 7.868, 23.805], [1.727, 5.969, 19.511], [2.985, 9.617, 23.379], [6.977, 2.619, 21.798], [6.94, 0.87, 23.751], [1.103, 5.18, 16.311], [4.481, 4.582, 18.015], [3.052, 1.02, 16.048], [2.547, 8.321, 14.077], [6.907, 4.42, 17.068], [5.176, 6.767, 17.146], [6.358, 1.418, 14.104], [7.866, 5.171, 13.315], [6.893, 8.311, 15.721], [0.234, 6.048, 13.333], [4.61, 3.948, 15.944], [0.341, 6.445, 18.004], [7.667, 9.393, 12.081], [3.056, 9.48, 17.85], [8.224, 6.574, 17.968], [8.6, 5.187, 16.801], [10.128, 9.292, 12.908], [1.772, 3.612, 15.369], [1.39, 2.677, 12.641], [9.772, 0.325, 13.832], [4.51, 0.728, 17.605]]}, "structure_after_r2SCAN": {"cell_angstrom": [10.5, 10.5, 29.0], "elements": "O O O Si O Si Si Si O O O O O O Si O Si Si O O O O O O Si O Si O O Si Si Si O Si O O O Si Si O O O O O O O O Si O O O Si O Si O O O O O O Si O Si O Si O Si O Si O Si O O O O O O O Hf O O O O O O Hf Hf Hf O Hf O Hf O O Hf O O O O O O O O O O Hf O O Hf O O O O Hf O Hf Hf O O O O Hf O Hf O O Hf O O O Hf Hf O O Hf Hf Hf Hf O Hf Hf O O Hf Lu O Lu O O Lu Lu O Lu O O O O O Ga O O O Ga Lu", "tags": "10100011111111100111100011000101010111110011101110101110000000100111000011211211212212221111122212121121122211221111222221211221111121222221222111111111111111111111", "positions_angstrom": [[6.076, 7.562, 11.444], [4.009, 0.845, 5.79], [9.809, 4.324, 12.411], [4.506, 9.771, 5.905], [3.148, 3.468, 6.257], [2.521, 4.906, 6.854], [3.286, 4.828, 9.784], [9.185, 2.962, 9.284], [9.615, 5.636, 15.078], [1.375, 8.013, 9.636], [9.563, 1.711, 12.51], [4.306, 1.824, 13.282], [2.094, 5.653, 10.524], [7.16, 3.552, 14.596], [7.491, 10.01, 15.979], [4.399, 2.02, 8.15], [7.486, 9.611, 6.096], [4.155, 2.149, 9.753], [5.516, 2.797, 10.195], [3.76, 0.893, 10.713], [9.067, 7.034, 12.531], [7.993, 0.663, 5.955], [10.472, 0.589, 6.34], [8.596, 8.468, 5.682], [6.265, 9.211, 11.443], [6.575, 4.346, 12.051], [9.773, 7.464, 6.238], [3.448, 8.718, 5.194], [9.188, 4.302, 8.367], [6.26, 4.47, 15.56], [3.411, 1.947, 6.853], [6.723, 2.986, 11.213], [0.634, 7.739, 5.348], [10.46, 2.886, 11.895], [2.069, 1.305, 7.511], [10.028, 4.148, 17.203], [3.706, 7.801, 10.612], [9.14, 8.568, 11.966], [2.194, 7.27, 10.757], [7.995, 3.175, 10.279], [2.666, 6.396, 6.146], [0.243, 10.16, 8.735], [9.437, 8.503, 10.357], [3.012, 3.276, 10.018], [1.666, 7.466, 12.254], [9.349, 5.873, 6.165], [6.0, 9.727, 9.915], [3.959, 0.528, 12.29], [2.677, 10.429, 13.05], [8.902, 1.745, 8.233], [8.303, 0.242, 14.762], [9.834, 4.478, 6.879], [4.692, 5.425, 10.359], [5.778, 7.415, 15.492], [10.489, 2.813, 10.248], [1.863, 9.152, 7.034], [10.144, 7.732, 7.815], [6.03, 9.548, 5.323], [9.42, 3.087, 6.074], [0.948, 4.583, 7.028], [9.185, 1.55, 6.633], [3.348, 5.159, 8.211], [5.08, 6.978, 10.298], [7.209, 9.273, 7.659], [2.166, 7.961, 5.92], [5.207, 9.957, 12.437], [10.479, 8.612, 9.136], [6.855, 1.658, 12.089], [1.078, 0.036, 7.395], [4.611, 9.432, 7.503], [5.838, 8.989, 8.457], [5.655, 7.423, 8.846], [8.413, 1.709, 18.939], [5.816, 7.707, 19.825], [1.818, 4.673, 23.555], [0.704, 1.344, 20.029], [0.563, 8.17, 19.942], [4.256, 1.164, 23.605], [1.964, 9.92, 19.492], [5.964, 4.902, 19.817], [1.853, 2.926, 21.598], [1.347, 9.096, 15.51], [1.816, 1.173, 23.551], [7.069, 8.167, 23.556], [8.432, 4.421, 19.456], [5.694, 4.667, 22.082], [0.446, 4.669, 22.08], [8.362, 6.416, 23.18], [3.219, 4.642, 19.601], [6.854, 3.015, 19.451], [8.388, 8.423, 19.696], [9.816, 8.28, 18.267], [4.497, 7.941, 14.746], [4.259, 4.666, 23.606], [5.694, 1.165, 22.083], [9.507, 1.169, 23.607], [5.154, 2.839, 18.329], [1.855, 9.917, 21.597], [0.674, 1.174, 14.846], [9.51, 4.668, 23.605], [6.465, 6.016, 14.876], [1.682, 6.53, 14.766], [9.826, 2.92, 21.79], [8.35, 9.8, 17.378], [0.503, 9.99, 18.08], [8.36, 9.916, 23.181], [9.83, 9.921, 21.792], [4.577, 2.916, 21.792], [10.05, 3.102, 18.889], [3.33, 0.975, 19.505], [7.104, 6.418, 21.596], [9.828, 6.418, 21.786], [0.637, 4.525, 19.942], [4.584, 8.311, 18.358], [5.824, 9.849, 18.318], [2.369, 2.22, 14.166], [8.359, 2.918, 23.182], [4.579, 9.915, 21.789], [7.105, 9.912, 21.598], [7.069, 4.67, 23.552], [1.818, 8.166, 23.549], [7.47, 10.28, 19.357], [1.855, 6.414, 21.593], [7.424, 6.372, 19.55], [1.419, 2.66, 18.006], [4.579, 6.415, 21.789], [0.443, 1.171, 22.082], [6.166, 1.174, 20.061], [6.222, 0.554, 16.054], [2.725, 5.831, 17.485], [1.513, 10.698, 16.423], [2.47, 2.756, 19.648], [9.51, 8.166, 23.602], [3.036, 7.979, 19.562], [0.446, 8.167, 22.077], [5.697, 8.165, 22.082], [3.11, 6.415, 23.178], [3.109, 2.917, 23.181], [4.259, 8.165, 23.606], [1.844, 6.244, 19.342], [3.11, 9.914, 23.18], [7.102, 2.916, 21.599], [7.066, 1.166, 23.552], [1.208, 5.315, 16.207], [4.603, 4.857, 17.886], [3.156, 1.22, 15.883], [2.579, 8.42, 14.0], [7.032, 4.576, 17.015], [5.349, 6.969, 17.059], [6.434, 1.612, 14.04], [7.957, 5.233, 13.19], [6.974, 8.515, 15.554], [0.392, 6.006, 13.198], [4.757, 4.097, 15.841], [0.462, 6.693, 17.842], [7.727, 9.377, 12.076], [3.16, 9.732, 17.698], [8.364, 6.793, 17.776], [8.738, 5.34, 16.687], [10.202, 9.351, 12.892], [1.885, 3.822, 15.152], [1.466, 2.823, 12.504], [9.869, 0.432, 13.716], [4.587, 0.983, 17.462]]}, "run_times": ["melt and quench of 2 cells with the learned potential PET-MAD, 64 runs (164 atoms): 2,304 to 6,166 s each on 4 vCPUs (AMD EPYC, Intel Xeon).", "r²SCAN relaxation, 128 runs (164 atoms): 111 to 1,505 s each on 16 vCPUs (AMD EPYC, Intel Xeon).", "HSE06 single point, 4 runs (164 atoms): 470 to 1,416 s each on 16 vCPUs (AMD EPYC, Intel Xeon)."]}